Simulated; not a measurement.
{"formula": "Pb", "space_group": "Fm-3m", "property": "relaxed structure and ground state", "method": {"name": "PBE0", "program": "dft", "in_general": "The crystal is relaxed with density functional theory in a plane-wave PAW code, using PBE0, a hybrid functional with a quarter of exact exchange, with spin. DFT starts from a learned potential's guess (PET-MAD or PET-OMat) where that lies near the starting structure, and from the starting structure too where the guess goes far. A few collinear magnetic orders are tried wherever a moment survives, and the relaxation keeps the starting symmetry unless such an order lowers it. All this is at 0 K, for perfectly ordered crystals, without zero-point energy, spin–orbit coupling, a Hubbard U or long-range dispersion forces. Here r²SCAN relaxes each crystal first and searches its magnetic orders. PBE0 then relaxes it again on a coarser k-mesh, and its energy is corrected to the usual mesh by the change that r²SCAN shows between the two. In HSE06, where we tested it, that leaves an error of about 2 meV per atom in an insulator, and up to 20 in a metal. Where both functionals give a crystal no moments and a gap of over 0.15 eV, and r²SCAN shows that the coarser mesh displaces its structure, that is corrected in the same way."}, "notes": ["PBE0 began from r²SCAN's result, and ran on a coarser k-mesh. Its energy is corrected to the usual mesh by the change that r²SCAN shows between the two, which in a metal leaves it uncertain by 5 to 20 meV per atom."], "values": {"volume_Å3_per_atom": 30.86, "density_g_per_cm3": 11.15, "formation_energy_eV_per_atom": 0.0, "band_gap_eV": 0.0, "magnetic_order": "none"}, "structure": {"cell": {"a": 4.979}, "sites": [["Pb", "4a", 0, 0, 0]], "relaxed_in": "PBE0", "starting_structure": "a measured one from the Crystallography Open Database", "before_relaxation": {"space_group": "Fm-3m", "cell": {"a": 4.95}, "sites": [["Pb", "4a", 0, 0, 0]]}}, "measured": ["Measured at an unlisted temperature: a = 4.950 Å (Bouad et al., Journal of Solid State Chemistry 173, 189, 2003; COD 1531228). The relaxed volume is 1.8% larger."], "notes_on_the_results": {"notes": ["Relaxed Pb: space group Fm-3m, 1 atom in the primitive cell, 30.86 Å³ per atom, 11.15 g/cm³", "Neighbours: Pb has 12 Pb at 3.52 Å [cuboctahedron].", "Formation energy: 0.000 eV per atom, from fcc Pb (space group Fm-3m).", "Magnetism: no moments.", "r²SCAN had relaxed the crystal to 31.18 Å³ per atom.", "Band gap (PBE0): none, so it is a metal."]}, "run_times": {"this_calculation": ["r²SCAN single point, 3 runs (1 atom): from 4 s (19×19×19 k-mesh) to 7 s (7×7×7 k-mesh, spin-polarised) on 4 vCPUs, summing to 15 s.", "r²SCAN relaxation, 2 runs (1 atom, 4 steps): 7 s (14×14×14 k-mesh) and 14 s (19×19×19 k-mesh) on 4 vCPUs (Intel Xeon).", "PBE0 relaxation (1 atom, 11×11×11 k-mesh, 4 steps): 90 s on 16 vCPUs (Intel Xeon).", "Together these used 26 vCPU-minutes."]}}